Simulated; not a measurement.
{"formula": "SrMg3TiN4", "space_group": "I4_1/a", "property": "point defect", "of": {"defect": "N vacancy", "site": ["N", "16f", 0.0758, 0.0759, 0.6864]}, "method": {"name": "HSE06 supercell at one k-point, with the atoms held where r²SCAN left them after a search in PBEsol, and corrected for its size", "program": "VASP 6.6.1, with our DFT code for the band gap and the permittivities, and pydefect 0.10.1 for the correction", "known_error": "Seven anion vacancies' levels were 0.5 eV from measured ones on average."}, "notes": ["Only the nearest neighbours are listed, so longer bonds may be left out.", "The remaining notes are on the crystal's structure and ground state.", "The gap in r²SCAN is typically 20 to 30% too narrow, by our tests."], "caution": "Some of these results are doubtful; see the notes after them.", "values": {"host_band_gap_eV": 3.59, "stable_charges": [3, 2, 1, 0, -1], "transition_levels": [{"charges": "+3/+2", "above_valence_band_eV": 0.65, "below_conduction_band_eV": 2.94}, {"charges": "+2/+1", "above_valence_band_eV": 1.29, "below_conduction_band_eV": 2.3}, {"charges": "+1/0", "above_valence_band_eV": 2.36, "below_conduction_band_eV": 1.24}, {"charges": "0/-1", "above_valence_band_eV": 2.97, "below_conduction_band_eV": 0.62}]}, "structure": {"origin_choice": 2, "cell": {"a": 11.845, "c": 13.731}, "sites": [["Sr", "16f", 0.2446, 0.0042, 0.3155], ["Mg", "16f", 0.0158, 0.4021, 0.8177], ["Mg", "16f", 0.023, 0.4083, 0.5596], ["Mg", "16f", 0.0237, 0.4078, 0.0626], ["Ti", "16f", 0.0273, 0.4205, 0.31], ["N", "16f", 0.0631, 0.0862, 0.4276], ["N", "16f", 0.0657, 0.0787, 0.1943], ["N", "16f", 0.0758, 0.0759, 0.6864], ["N", "16f", 0.0848, 0.0837, 0.9422]], "relaxed_in": "r²SCAN", "starting_structure": "a guess, made by putting other elements into another crystal's structure, and relaxing or resizing it with learned potentials"}, "ground_state": {"method": "r²SCAN", "program": "our DFT code", "energy_above_hull_meV_per_atom": 0, "magnetic_order": "none"}, "notes_on_the_results": {"notes": ["Charges from +3 to −1 were calculated, in a supercell of 72 atoms whose images lie 10.8 Å apart. There, at one mean-value k-point, away from Γ, VASP relaxed 14 defect structures with PBEsol, and then, with r²SCAN, the best at each charge that the defect held. A relaxation stops, often at its first step in the second functional, once it is predicted to gain under 4 meV more in the first or 8 meV in the second, and that gain is counted. One that runs out of steps may have up to 50 meV left. The size correction (after Kumagai and Oba) uses a static permittivity of 15 to 22 by axis. Of three sites it is on the one that is lowest at a charge of +3, by 0.67 and 1.11 eV in PBEsol. Its other charges were started only there, and on another site its levels may differ. Of the four sites that N has, only three were calculated.", "VASP then ran HSE06 on five of the defect's structures and on the perfect cell, with the atoms held. Those are the states that were stable in r²SCAN or might become so, and the hybrid hasn't tested any other charge. The valence-band top is the perfect cell's highest level, moved by r²SCAN's step from its k-point to the true top, and the gap of 3.6 eV is HSE06's by our DFT code.", "As the Fermi level rises through the gap, the defect's charge goes from +3 to +2, then +1, then 0, then −1. (+3/+2) lies 0.65 eV above the valence-band top and 2.94 eV below the conduction-band bottom. (+2/+1) lies 1.29 eV above the valence-band top and 2.30 eV below the conduction-band bottom. (+1/0) lies 2.36 eV above the valence-band top and 1.24 eV below the conduction-band bottom. (0/−1) lies 2.97 eV above the valence-band top and 0.62 eV below the conduction-band bottom.", "Counting from the valence-band top, the study from r²SCAN's energies, in the same gap, has (+3/+2) at 0.65 eV; (+2/+1) at 1.38 eV; (+1/0) at 2.41 eV; (0/−1) at 2.98 eV.", "At a charge of +3, one N atom nearby moves 1.0 Å towards the site, and then has 2 Ti at 1.93 to 2.02 Å and 2 Mg at 2.05 Å. At a charge of +2, with one unpaired electron, one N atom nearby moves 1.0 Å towards the site, and then has 2 Ti at 1.93 to 2.03 Å and 2 Mg at 2.05 Å. At a charge of +1, its nearest Ti (at first 1.93 Å away) moves about 0.1 Å outwards, and its 3 nearest Mg (at first 2.04 to 2.12 Å away) move about 0.05 Å outwards. At a charge of 0, with one unpaired electron and 67% of the atoms' spin on one Ti, its nearest Ti (at first 1.93 Å away) moves about 0.3 Å outwards, and its 3 nearest Mg (at first 2.04 to 2.12 Å away) move by under 0.05 Å on average. At a charge of −1, its nearest Ti (at first 1.93 Å away) moves about 0.4 Å outwards, and its 3 nearest Mg (at first 2.04 to 2.12 Å away) move about 0.05 Å inwards.", "HSE06 often makes so wide a gap too narrow, by a few tenths of an eV or, in the widest, by over 2 eV, so levels may lie further from one edge or both than is given, and one just inside the true gap may be missed."]}, "run_times": {"this_property": ["Our DFT code, r²SCAN single point (72 atoms, 16 k-points): 14 s on 16 vCPUs (Intel Xeon).", "Our DFT code, HSE06 single point with band energies (72 atoms, 2×2×2 k-mesh, bands at 2 k-points): 4.5 min on 32 vCPUs (Intel Xeon).", "Our DFT code, r²SCAN single point with band energies (72 atoms, 3×3×3 k-mesh, bands at 4 k-points): 13 s on 16 vCPUs (AMD EPYC).", "Our DFT code, r²SCAN DFPT Γ-point phonons, permittivity and Born charges with their ground state (72 atoms, 16 k-points, further k-points of its own for the field's response): 10 min on 16 vCPUs (Intel Xeon).", "pydefect, finite-size charge corrections, 19 runs: 2 to 3 s each on 4 vCPUs, summing to 40 s.", "Its runs, timed or not, include those on the perfect crystal, and the semilocal search for the defect's structures."]}}